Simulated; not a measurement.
{"formula": "BaPtNpO6", "space_group": "P312", "property": "electric field gradients and quadrupole couplings", "method": {"name": "r²SCAN", "program": "dft", "known_error": "In our tests on 74 crystals, none a known magnet or with a U, 83 quadrupole couplings lay typically 10% from the measured ones, but small ones can be far off, and in four salts with nearly degenerate d orbitals Fe's Mössbauer splittings were mostly 1.6 to 3 times too large."}, "notes": ["The gradients are for atoms at rest. Vzz is the tensor's principal value of largest size. A coupling is the size of eQVzz/h, for the isotope's tabulated quadrupole moment Q (Stone, IAEA, INDC(NDS)-0833, 2021).", "Spin–orbit coupling is left out, which can move the gradients at and beside Pt and Np. In our tests it moved some heavy elements' by next to nothing, and Bi's in Bi₂Se₃ by over half.", "The gradients are those of the magnetic state, whose order, uneven filling of the orbitals or slight distortion can give a site a gradient or an asymmetry that the structure's symmetry forbids. Where it makes a site's atoms differ, the largest is given. An NQR line leaves out the hyperfine field of that order, which would split it.", "The remaining notes are on the crystal's structure and ground state.", "A partly filled 5f shell has several states in r²SCAN, and a calculation can end in one that is up to 0.1 eV per atom above the lowest, with another gap and another ranking of the magnetic orders.", "The ground state's moments on neptunium are the spins alone, without the orbital moments that spin–orbit coupling brings. The real moments on neptunium, and their order, may be quite different, or they may vanish.", "r²SCAN puts the filled 5f levels of neptunium too high and the empty ones too low, so the real gap may be much wider than r²SCAN's, as it was by 1.5 to 2 eV in our tests of three dioxides.", "With spin–orbit coupling a gap in r²SCAN is usually too narrow, so it needn't be nearer the real one than the gap without.", "r²SCAN can choose the wrong magnetic order, or give one to a crystal that really has none."], "caution": "The crystal's structure or ground state is in some doubt; see the notes after the results.", "values": {"sites": {"Ba": {"Vzz_1e21_V_per_m2": -16.9, "asymmetry": 0.0, "isotope": "137Ba", "quadrupole_coupling_size_MHz": 96.7, "highest_NQR_line_MHz": 48.3}, "Pt": {"Vzz_1e21_V_per_m2": null}, "Np": {"Vzz_1e21_V_per_m2": null}, "O": {"Vzz_1e21_V_per_m2": 10.8, "asymmetry": 0.39, "Vzz_axis": "towards a neighbouring Pt", "isotope": "17O", "quadrupole_coupling_size_MHz": 6.66, "highest_NQR_line_MHz": 1.94}}}, "structure": {"cell": {"a": 5.332, "c": 5.977}, "sites": [["Ba", "1a", 0, 0, 0], ["Pt", "1d", "1/3", "2/3", 0.5], ["Np", "1f", "2/3", "1/3", 0.5], ["O", "6l", 0.0081, 0.3668, 0.691]], "relaxed_in": "r²SCAN", "starting_structure": "a calculated one from the Alexandria database"}, "ground_state": {"method": "r²SCAN", "program": "dft", "energy_above_hull_meV_per_atom": 72, "magnetic_order": "ferromagnetic", "kind_of_order_is_decided_in_this_method": false}, "notes_on_the_results": {"notes": ["In 10²¹ V/m², Vzz comes out as −4.74 (asymmetry 0.00) at Pt. That isn't given as a value, since it's what is left of large parts that cancel, on which our codes have disagreed.", "In 10²¹ V/m², Vzz comes out as +24.5 (asymmetry 0.00) at Np. That isn't given as a value, since the f shell may be partly filled, and this calculation can't be relied on for which of its orbitals are filled.", "By Löwdin's projections, O's p orbital along the axis of Vzz holds 1.44 electrons, and the two across it 1.66 each on average. These counts move charge from anions to cations, so they compare only between sites with like neighbours, and to about 0.03 electron. In our tests such counts followed large changes of a gradient, but not always those of about 10%.", "The remaining notes are on the crystal's structure and ground state.", "The magnetic order is undecided, since the lowest states are too close to rank with confidence."]}, "run_times": {"this_property": ["r²SCAN single point with electric field gradients (9 atoms, 392 k-points, spin-polarised): 81 s on 4 vCPUs (Intel Xeon).", "r²SCAN single point (9 atoms, 392 k-points, spin-polarised): 78 s on 4 vCPUs (Intel Xeon).", "Together these used 11 vCPU-minutes."]}}